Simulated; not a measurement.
{"formula": "LiMoBr6", "space_group": "C2/m", "property": "magnetic ground state among collinear orders", "method": {"name": "r²SCAN+U+rVV10 (U = 2.7 eV on Mo)", "program": "dft", "known_error": "On oxides and halides with a U in our tests, it told rightly whether a magnet has a net moment or is an antiferromagnet in 158 of 184, missed measured ordered moments by 0.3 μB on average, and gave an order to 10 of 11 that really have none. Its competing phases and elements may have used any of our builds. Put on one zero, their energies agreed within 0.13 meV per atom in nine of ten, but about one magnetic run in fifty ended in another state."}, "notes": ["The moments are spins alone, and a site's is that within a sphere whose radius is about 0.4 of its atom's shortest bond. That holds only a third to three quarters of a 4d or 5d ion's spin.", "A label such as Br1 counts that element's sites, in the structure's order."], "caution": "Some of these results are doubtful; see the notes after them.", "structure": {"cell": {"a": 6.573, "b": 11.08, "c": 6.498, "beta": 111.34}, "sites": [["Li", "2a", 0, 0, 0], ["Mo", "2d", 0, 0.5, 0.5], ["Br", "4i", 0.2686, 0, 0.7258], ["Br", "8j", 0.2402, 0.3388, 0.7469]], "relaxed_in": "r²SCAN+U+rVV10 (U = 2.7 eV on Mo)", "starting_structure": "a calculated one from the Alexandria database"}, "values": {"magnetic_order": "ferromagnetic", "kind_of_order_is_decided_in_this_method": true, "net_moment_μB_per_formula_unit": 1.0, "magnetisation_T": 0.053, "site_moments_μB": {"Mo": 1.14, "Br1": -0.1, "Br2": -0.04}, "list_of_orders": [{"order": "parallel spins", "energy_meV_per_magnetic_atom": 0}, {"order": "spins opposed in none of the Mo–Mo pairs at 6.44 Å and all at 6.50 Å", "energy_meV_per_magnetic_atom": 1.5}, {"order": "spins opposed in 1/4 of the Mo–Mo pairs at 6.44 Å and none at 6.50 Å", "energy_meV_per_magnetic_atom": 5.1}, {"order": "spins opposed in half of the Mo–Mo pairs at 6.44 Å and none at 6.50 Å", "energy_meV_per_magnetic_atom": 9.3}, {"order": "spins opposed in all of the Mo–Mo pairs at 6.44 Å and none at 6.50 Å", "energy_meV_per_magnetic_atom": 14.0}]}, "ground_state": {"method": "r²SCAN+U+rVV10", "program": "dft", "energy_above_hull_meV_per_atom": 126}, "notes_on_the_results": {"notes": ["By their coarse meshes of k-points, the list's energies can be several meV off.", "This is the lowest state found from 12 collinear starts. The list's distances and energies, per Mo, are from rougher runs with fewer k-points, on the structure relaxed from parallel spins. With the two compared states relaxed and with the full k-points, the best other state lies 1.5 meV per Mo higher. The list leaves out further states, from +12.9 up.", "The electrons with a U may settle in several states, and this is the lowest that a search found in this cell.", "The gap in r²SCAN+U+rVV10 may be too narrow, but a U on Mo or W can also open a gap in a crystal that is really a metal."]}}